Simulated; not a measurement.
{"fragment": "SiHN(CH3)2", "formula": "SiC2H7N", "face": "Mo₃Si(110)", "about": "Part of a network of reactions for the thermal atomic layer deposition of Mo3Si on itself. The slab was cut from the crystal at rev-vdW-DF2's lattice (a = 4.891 Å), and is 6.7 Å thick, with its lowest 44% of atoms held and Si outermost. In rev-vdW-DF2 it had the lowest surface energy of 15 endings of 5 low-index faces that aren't polar, each in its smallest cell, at chemical potentials midway between those of the film's equilibria with its two neighbouring solids. In rev-vdW-DF2's tests of this slab with Cl, CO and an adatom, a finer k-mesh than the energies' moved an energy of adsorption by up to 0.008 eV (0.5%), a wider cell (where the site was the same) by 0.005 eV (0.3%), and more held layers by 0.05 eV (3.1%), where the percentages are of those energies' mean size.", "method": "Plane-wave PAW DFT. rev-vdW-DF2 made the structures and vibrations, from starts that learned potentials proposed, and r²SCAN+rVV10, optB88-vdW and RPBE are single points on those structures. optB88-vdW is close kin to rev-vdW-DF2, so their agreement shows little, and RPBE has no dispersion, so it binds large fragments too weakly. A star marks what is adsorbed. Each fragment is alone in its cell on a clean face, where a film that grows is crowded and rough. Energies are electronic, with no zero-point energy unless they say so. The slab is Mo48Si24, with its lowest 32 atoms held, in a cell of 1.35 nm² by 25 Å, with a dipole correction. Its k-mesh is 2×2 shifted for structures and 3×3 shifted for energies, which are extrapolated from a Gaussian smearing of 0.2 eV. Each energy had a search for lower electronic states. rev-vdW-DF2's also tested for a magnet, and the other methods have spin only where it found one. Free molecules and solids were relaxed in rev-vdW-DF2 too, in cells and meshes of their own, and each method has one cutoff for them and the slab. Atoms count as bonded within 1.22 times the sum of their covalent radii plus 0.1 Å, and hollows of different stacking aren't told apart. Wavenumbers are with the slab held still, so by the reduced mass the stretch of a bond to one of its atoms is too low, by up to about half where that atom is much the lighter.", "search": "The learned potential PET-MAD relaxed 112 starts, which were made by docking it at random sites. It then tried 64 changes to the lowest. Another learned potential relaxed 144 more starts. DFT relaxed 5 of the proposed structures.", "known_errors": ["Against 9 binding energies of H, O and small molecules on Ru, Rh and Ir, derived from measurements, the mean absolute error was 0.33 eV (29% of the mean size) in rev-vdW-DF2, 0.49 (43%) in r²SCAN+rVV10, 0.33 (29%) in optB88-vdW and 0.29 (25%) in RPBE. In rev-vdW-DF2, all of them were too strong. RPBE's error is mostly that of NH₃ and two alkanes, which it binds too weakly or not at all. In rev-vdW-DF2, 7 differences between them of over 0.2 eV (0.61 on average) were 25% off, and 100% had the right sign. So rev-vdW-DF2 missed our pass mark (0.2 eV and 25%, with differences under 50% off and 85% right in sign). Trends between faces are barely tested. No measured case had a halogen, a precursor or a large ligand, or was on Mo or a compound.", "A random 75 early fragments were searched again, about three times as hard and from another seed. In rev-vdW-DF2 that found a state over 0.1 eV lower (3% of a mean formation energy) in 6 of them, by at most 0.8 eV. The larger ones among them had had about 50 to 65 starts on PET-MAD, where later ones have 112."], "first_starts_that_became_something_else_on_PET-MAD": {"SiN(CH3)2* + H*": 11}, "formation_energy_eV": {"reaction": "2 CH4(g) + NH3(g) + SiH4(g) → SiHN(CH3)2* + 4 H2(g)", "rev-vdW-DF2": 0.13, "r²SCAN+rVV10": 0.35, "optB88-vdW": 0.15, "RPBE": 1.63, "range": "1.50 eV, 265% of their mean size (0.22 eV without RPBE)", "signs": "agree"}, "in_rev-vdW-DF2": {"bonded": "N to 1 Mo; Si to 2 Mo and 1 Si", "bonds_to_the_slab_Å": {"N5–Mo(s)": [2.35], "Si10–Si(s)": [2.34], "Si10–Mo(s)": [2.48, 2.95]}, "own_bonds_Å": {"C1–N5": 1.48, "N5–C6": 1.48, "N5–Si10": 1.85, "Si10–H11": 1.51}, "bader_charge_e": -0.07, "bader_charges_e": {"C1": 0.29, "N5": -1.35, "C6": 0.29, "Si10": 1.25}, "work_function_eV": {"clean": 4.7, "with_it": 4.23}, "d_band_centre_of_the_bonded_atoms_when_clean_eV": -0.28, "largest_move_of_a_slab_atom_Å": 0.16, "wavenumbers_cm-1": "103 106 154 197 220 240 266 294 337 376 434 450 582 754 896 1002 1070 1093 1133 1195 1379 1405 1415 1424 1436 1440 2042 2895 2900 2964 2967 2989 3025", "poses_and_their_eV_above_it_on_the_structures_mesh": [["N to 1 Mo; Si to 2 Mo and 1 Si", 0.0], ["N to 1 Si; Si to 2 Mo and 2 Si", 0.0], ["Si to 2 Mo and 2 Si; H to 1 Mo", 0.09], ["N to 1 Si; Si to 3 Mo and 2 Si", 0.17]], "structure_Å": "C1 0.00 0.00 2.74; H2 -0.30 0.19 3.78; H3 0.58 0.86 2.37; H4 0.65 -0.89 2.70; N5 -1.20 -0.22 1.90; C6 -1.96 -1.34 2.51; H7 -2.24 -1.09 3.55; H8 -2.86 -1.56 1.93; H9 -1.32 -2.24 2.52; Si10 -2.22 1.30 1.62; H11 -2.87 1.55 2.96; Mo(s) -1.07 -0.47 -0.43; Mo(s) -1.88 2.58 -0.48; Si(s) -3.61 0.35 -0.01"}, "doubts": ["Some of these results are doubtful; see the notes after them."], "notes_on_the_results": {"doubts": ["In DFT 1 of its 5 starts didn't stay whole, and the lowest of those became SiN(CH3)2* + H*, so this minimum may be a high and short-lived one, whose energy is no guide to how strongly the face binds it."]}, "run_times": ["a search for a fragment's poses with the learned potential PET-MAD (83 atoms): 423 s on 16 vCPUs (AMD EPYC).", "relaxations with a learned potential, and not DFT (83 atoms): 24 s on one shared H100.", "rev-vdW-DF2 relaxation of a slab, 6 runs (72 to 83 atoms): 31 to 240 s each on 16 vCPUs (AMD EPYC, Intel Xeon).", "rev-vdW-DF2 single point on a slab, with a search for lower electronic states, 4 runs (72 to 83 atoms): 15 to 910 s each on 16 vCPUs (AMD EPYC, Intel Xeon).", "r²SCAN+rVV10 single point on a slab, with a search for lower electronic states, 2 runs (72 to 83 atoms): 108 to 236 s each on 16 vCPUs (AMD EPYC, Intel Xeon).", "optB88-vdW single point on a slab, with a search for lower electronic states, 2 runs (72 to 83 atoms): 43 to 66 s each on 16 vCPUs (AMD EPYC).", "RPBE single point on a slab, with a search for lower electronic states, 2 runs (72 to 83 atoms): 35 to 117 s each on 16 vCPUs (AMD EPYC, Intel Xeon).", "rev-vdW-DF2 force constants of an adsorbate by finite differences in the DFT code, 2 runs (83 atoms): 490 to 733 s each on 16 vCPUs (AMD EPYC, Intel Xeon)."]}